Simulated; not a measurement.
{"formula": "TiV4W2", "space_group": "P1", "property": "orbital make-up of the electronic states", "method": {"name": "r²SCAN, with Löwdin's projections of the states", "program": "our DFT code", "known_error": "In our tests on 61 crystals, our DFT code and VASP agreed within 0.05 eV on a centre and 1 point on a share nine times in ten, but another choice of orbitals often changes a share by 10 to 60% of itself, and typically moves a centre by 0.1 eV, or by 0.3 for an early metal's d and 0.7 for a metal's p."}, "notes": ["Our DFT code projects the states on free atoms' orbitals, made orthogonal by Löwdin's method, and our own script averages over energy, so counts and shares are approximate.", "A shell's centre is the mean energy of the middle 80% of its filled states, over all its element's atoms, and its marks are the means around their 10% and 90% points. Its count includes its share of the bonds, so a formally empty shell has one too.", "Energies are from the Fermi level, and states are counted down to −17 eV. A shell may have gaps between its marks, so its centre is a mean and needn't be a level. Weight in a distant band can pull a mark far out, and the centre too.", "Densities of states are of both spins, and are converged to about 5%, except beside narrow peaks and in dips. Those at the Fermi level are averaged over about 0.1 eV, so beside a steep edge they take in its tail.", "The rest of the states lies in shells that aren't named, such as most elements' outer s, or in no orbital, as between the atoms. Most metals' empty p shells aren't projected on, so their neighbours' counts and shares take in part of that weight.", "These states are calculated without spin–orbit coupling, which would split W 5d.", "The remaining notes are on the crystal's structure and ground state.", "r²SCAN can give a metal moments that are too large, or that the real one lacks, and can choose the wrong order."], "values": {"filled_shells": {"Ti 3d": {"electrons_per_atom": 2.9, "centre_eV": -1.44, "lower_mark_eV": -3.3, "upper_mark_eV": -0.2}, "V 3d": {"electrons_per_atom": 3.9, "centre_eV": -1.48, "lower_mark_eV": -3.3, "upper_mark_eV": -0.3}, "W 5d": {"electrons_per_atom": 5.1, "centre_eV": -2.16, "lower_mark_eV": -3.7, "upper_mark_eV": -0.6}}, "states_at_the_fermi_level_per_eV_per_atom": 1.04, "mean_states_per_eV_per_atom_in_ranges_from_the_fermi_level": {"−1.5 to 0 eV": 1.48, "−0.3 to 0 eV": 1.24, "0 to 0.3 eV": 1.05, "0 to 1.5 eV": 0.68}, "shares_at_the_fermi_level_percent": {"V 3d": 57, "Ti 3d": 15, "W 5d": 12, "the rest": 16}, "states_at_the_fermi_level_per_eV_per_atom_of_its_element": {"Ti 3d": 1.12, "V 3d": 1.04, "W 5d": 0.44}}, "structure": {"cell": {"a": 5.29, "b": 6.878, "c": 6.891, "alpha": 113.51, "beta": 104.92, "gamma": 104.92}, "sites": [["Ti", "1a", 0, 0, 0], ["Ti", "1a", 0.1445, 0.5816, 0.8616], ["V", "1a", 0.0725, 0.2926, 0.4322], ["V", "1a", 0.2195, 0.8642, 0.3006], ["V", "1a", 0.3651, 0.4368, 0.1521], ["V", "1a", 0.4334, 0.7235, 0.5831], ["V", "1a", 0.5065, 0.0113, 0.0066], ["V", "1a", 0.638, 0.5732, 0.8585], ["V", "1a", 0.7799, 0.1461, 0.7146], ["V", "1a", 0.9253, 0.7183, 0.5664], ["W", "1a", 0.2813, 0.1485, 0.7204], ["W", "1a", 0.5714, 0.2947, 0.4337], ["W", "1a", 0.7109, 0.8614, 0.2871], ["W", "1a", 0.8664, 0.4342, 0.147]], "relaxed_in": "r²SCAN", "starting_structure": "a calculated one from the Alexandria database"}, "ground_state": {"method": "r²SCAN", "program": "our DFT code", "energy_above_hull_meV_per_atom": 35, "magnetic_order": "antiferromagnetic"}, "notes_on_the_results": {"notes": ["Within 1.5 eV of the Fermi level the density of states, per eV and atom and averaged over about 0.1 eV, is highest (1.65) at −0.50 eV. It stays above half of that from −2.18 to +0.47 eV, which reaches beyond those 1.5 eV. Within 1.5 eV of the Fermi level it is lowest (0.45) at +0.85 eV."]}, "run_times": {"this_property": ["Our DFT code, r²SCAN single point with density of states (28 atoms, 144 k-points, 847-point k-mesh for the density of states, spin-polarised): 26 min on 16 vCPUs (AMD EPYC)."]}}